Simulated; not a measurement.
{"material": "amorphous Ge₄₀Sb₂₂Te₃₈", "family": "infrared chalcogenide glasses", "design": {"base": "Sb", "second": "Ge", "second_percent": 40, "third": "Te", "third_percent": 38, "fourth": null, "fourth_percent": 0}, "nominal_atomic_percent": {"Ge": 40.0, "Sb": 22.0, "Te": 38.0}, "method": "One cell of this glass, which learned potentials quenched from the melt and DFT then relaxed. One cell's values scatter about the glass's. The melts were cooled under a load, which was chosen to bring six trial glasses near their measured densities. So fast a quench leaves more disorder than a real glass has, and the composition may really crystallise or unmix. VASP then calculated the cells in r²SCAN+rVV10 at one k-point, without spin. A cell counts as relaxed if no force is over 0.15 eV/Å. A learned potential proposes how the ions follow a strain or a field, and directions in which it slides are pinned. That can leave one cell's modulus a fifth too high. The moduli are Voigt's averages, an upper bound. Neighbours are counted within 0.4 Å of the sum of their covalent radii but not across four-membered rings, and their means are over the atoms. The mean bond length averages each kind of bond's median. The formation energy is from the elements' crystals and molecules, whose runs had their own cutoff and k-meshes, with no correction. The electrons' responses are plain r²SCAN's. The spectrum is of independent electrons on a finer mesh, with the empty bands raised by HSE06's shift. Tauc's line is fitted where α is 100,000 to 400,000 per cm. The index is at 1550 nm, from that spectrum alone. The index leaves out the defects' absorption, below the Tauc gap or under 0.25 eV in r²SCAN. A nearly gapless cell's index can be a fifth from the others'.", "check_against_measurements": {"summary": "Against measurements on chalcogenide films and glasses, this method's mean error, and its root-mean-square error in a change, were: density 3% low and 4% (32 cases, and 1 with no value); Young's modulus 14% low and 20% (32 cases); index 7% high and 11% (18 cases); dielectric constant κ 4% high and 24% (8 cases, and 2 with no value); Tauc gap 22% low and 29% (27 cases). Over amorphous materials of all sorts, they were 1% high and 2% for 50 bond lengths, and 1% high and 13% for 53 coordination numbers. Between like materials the Tauc gap did no better than predicting no change. There were too few cases to judge dielectric constant κ. No formation energy or thermal conductivity was compared.", "properties": {"density": {"bar": "met", "least_change_taken_as_resolved": "10%"}, "Young's modulus": {"bar": "missed, with an error in a change of 20%, against a bar of 13% and 44% for predicting no change", "least_change_taken_as_resolved": "22%"}, "refractive index": {"bar": "missed, with an error in a change of 11%, against a bar of 3.5% and 22% for predicting no change", "least_change_taken_as_resolved": "13%"}, "mean bond length": {"bar": "missed, with an error in a change of 2.7% among films, against a bar of 2% and 22% for predicting no change", "least_change_taken_as_resolved": "4%"}, "mean coordination number": {"bar": "missed, with an error in a change of 13% (15% among films), against a bar of 10% and 69% for predicting no change", "least_change_taken_as_resolved": "17%"}}, "failed": {"Tauc gap, between like materials": "an error in a change of 29%, against a bar of 9% and 24% for predicting no change"}}, "atoms_in_the_cell": {"Ge": 40, "Sb": 22, "Te": 38}, "density_g_per_cm3": 5.677, "youngs_modulus_gpa": 33.174, "mean_coordination": 3.12, "mean_bond_length_angstrom": 2.708, "formation_energy_ev_per_atom": 0.09, "bulk_modulus_gpa": 22.76, "shear_modulus_gpa": 13.195, "failures": [], "structure_from_the_learned_potential": {"cubic_cell_side_angstrom": 14.384, "positions_angstrom": {"Ge": [[10.827, 4.29, 10.723], [13.619, 12.241, 7.257], [7.075, 2.066, 10.472], [10.983, 6.754, 10.934], [11.859, 1.901, 13.582], [11.192, 10.41, 4.791], [6.431, 13.304, 2.864], [11.926, 4.679, 4.585], [12.86, 12.312, 4.914], [13.723, 5.171, 13.203], [8.282, 9.189, 1.708], [7.611, 5.519, 12.948], [2.75, 10.384, 8.801], [5.243, 8.477, 6.501], [8.514, 0.046, 12.979], [9.062, 5.933, 5.979], [9.582, 2.35, 7.305], [3.472, 6.409, 2.867], [12.592, 8.295, 4.469], [10.327, 0.086, 6.635], [10.756, 10.716, 13.567], [9.462, 10.808, 6.582], [1.755, 7.432, 7.389], [8.932, 7.422, 12.156], [12.783, 3.349, 11.887], [1.78, 0.828, 5.55], [8.595, 3.619, 11.712], [5.786, 12.681, 10.742], [7.056, 7.011, 2.069], [9.441, 2.296, 13.656], [3.406, 11.813, 5.261], [0.902, 3.886, 7.653], [8.67, 12.056, 13.775], [10.508, 10.415, 8.869], [9.979, 10.841, 2.694], [3.799, 8.367, 4.471], [11.331, 3.697, 8.393], [3.188, 1.185, 9.784], [7.319, 4.877, 0.904], [11.975, 11.015, 1.254]], "Sb": [[13.311, 8.807, 1.795], [1.434, 10.116, 1.98], [1.161, 6.407, 1.564], [1.896, 5.838, 13.227], [12.943, 5.021, 1.376], [6.977, 2.669, 7.83], [4.782, 7.761, 0.873], [0.267, 1.958, 10.535], [5.167, 2.92, 1.758], [7.381, 8.724, 10.417], [4.09, 4.139, 4.161], [9.746, 7.803, 8.808], [0.648, 11.337, 13.832], [13.476, 13.212, 0.965], [3.089, 0.686, 1.971], [14.13, 7.29, 9.154], [3.695, 3.536, 13.301], [11.733, 5.919, 7.036], [2.359, 13.35, 12.531], [14.319, 13.459, 10.835], [13.406, 2.012, 7.927], [12.93, 7.676, 12.63]], "Te": [[4.849, 13.184, 0.613], [4.184, 6.836, 8.253], [4.44, 3.499, 10.555], [11.955, 10.56, 11.329], [10.503, 6.793, 3.579], [10.094, 8.242, 14.349], [5.021, 10.951, 7.417], [5.169, 6.441, 12.658], [0.992, 5.586, 5.679], [12.069, 13.821, 12.824], [5.897, 0.466, 12.543], [1.659, 1.543, 13.807], [0.91, 8.654, 11.32], [0.743, 12.52, 3.526], [6.513, 6.064, 4.437], [9.227, 0.343, 10.485], [13.002, 2.198, 1.512], [6.746, 10.321, 14.27], [1.634, 12.89, 8.147], [11.732, 13.423, 8.65], [1.404, 5.101, 9.92], [11.904, 0.315, 4.555], [9.538, 3.343, 4.914], [9.097, 13.131, 1.862], [3.096, 2.475, 7.337], [12.931, 9.787, 7.741], [7.542, 5.36, 8.39], [8.187, 11.45, 10.495], [4.828, 10.459, 3.311], [8.204, 13.043, 6.129], [7.871, 8.785, 5.856], [1.572, 9.34, 5.603], [7.232, 1.472, 2.856], [3.919, 10.873, 11.256], [9.663, 3.889, 1.345], [1.492, 2.776, 3.651], [4.282, 14.375, 4.811], [5.236, 14.112, 8.633]]}}, "structure_relaxed_by_dft": {"cubic_cell_side_angstrom": 14.505, "positions_angstrom": {"Ge": [[10.956, 4.36, 10.798], [13.745, 12.38, 7.31], [7.237, 2.04, 10.514], [11.091, 6.806, 11.019], [12.002, 1.89, 13.622], [11.365, 10.555, 4.726], [6.621, 13.564, 2.873], [12.047, 4.85, 4.631], [13.006, 12.488, 4.941], [13.714, 5.24, 13.394], [8.355, 9.313, 1.75], [7.696, 5.493, 13.018], [2.694, 10.394, 8.851], [5.315, 8.598, 6.387], [8.336, 0.079, 13.11], [9.086, 5.891, 5.945], [9.738, 2.409, 7.388], [3.488, 6.488, 2.842], [12.72, 8.408, 4.395], [10.511, 0.152, 6.678], [10.686, 10.79, 13.488], [9.594, 10.944, 6.543], [1.838, 7.589, 7.475], [8.975, 7.419, 12.227], [12.919, 3.409, 11.959], [1.896, 0.862, 5.708], [8.73, 3.633, 11.71], [5.759, 12.61, 11.247], [7.15, 7.058, 2.085], [9.569, 2.232, 13.633], [3.394, 11.956, 5.358], [0.999, 3.938, 7.901], [8.697, 12.254, 13.978], [10.674, 10.288, 8.811], [10.159, 10.95, 2.605], [3.858, 8.52, 4.372], [11.497, 3.811, 8.461], [3.174, 1.074, 9.922], [7.408, 4.92, 0.873], [12.102, 11.013, 1.014]], "Sb": [[13.491, 8.815, 1.684], [1.434, 10.327, 2.015], [0.938, 6.282, 2.025], [1.738, 5.867, 13.856], [12.658, 4.913, 1.371], [7.06, 2.539, 7.853], [4.837, 7.769, 0.865], [0.297, 1.982, 10.648], [5.087, 2.966, 1.872], [7.324, 8.588, 10.425], [4.046, 4.253, 4.26], [9.822, 7.74, 8.863], [0.76, 11.527, 13.929], [13.54, 13.313, 0.866], [3.22, 0.682, 2.151], [14.318, 7.327, 9.292], [3.724, 3.605, 13.496], [11.855, 6.11, 7.099], [2.455, 13.496, 12.562], [0.018, 13.59, 10.915], [13.591, 2.111, 8.027], [12.945, 7.755, 12.796]], "Te": [[5.138, 13.575, 0.569], [4.327, 6.815, 8.061], [4.323, 3.493, 10.72], [11.941, 10.664, 11.204], [10.587, 6.909, 3.565], [10.099, 8.324, 14.433], [4.989, 10.997, 7.471], [5.206, 6.404, 12.808], [0.9, 5.619, 5.913], [12.235, 13.933, 12.821], [5.897, 1.056, 12.798], [1.772, 1.488, 13.968], [0.814, 8.697, 11.544], [0.727, 12.731, 3.473], [6.637, 6.102, 4.512], [9.127, 0.132, 10.634], [13.137, 2.133, 1.459], [6.783, 10.539, 0.003], [1.69, 12.974, 8.153], [11.84, 13.557, 8.665], [1.485, 5.215, 10.16], [12.031, 0.382, 4.561], [9.716, 3.394, 4.945], [9.323, 13.31, 1.881], [3.205, 2.51, 7.536], [13.186, 9.866, 7.812], [7.511, 5.265, 8.331], [8.054, 11.258, 10.432], [4.814, 10.716, 3.32], [8.362, 13.214, 6.196], [7.976, 8.92, 5.761], [1.58, 9.349, 5.496], [7.307, 1.648, 2.897], [3.819, 10.698, 11.278], [9.723, 3.763, 1.295], [1.516, 2.8, 3.759], [4.409, 0.027, 4.936], [5.204, 14.022, 9.021]]}}, "run_times": ["melt and quench on a learned NEP in LAMMPS, and an anneal on PET-MAD-S 1.6, 6 runs (100 atoms): 887 to 1,475 s each on 4 vCPUs (AMD EPYC).", "r²SCAN+rVV10 relaxation in VASP, 6 runs (100 atoms): 627 to 2,782 s each on 16 vCPUs (AMD EPYC, Intel Xeon).", "r²SCAN response to a field in VASP, with no result, 3 runs: 86 to 112 s each on 16 vCPUs (AMD EPYC).", "r²SCAN+rVV10 elastic constants in VASP, 6 runs (100 atoms): 580 to 1,424 s each on 16 vCPUs (AMD EPYC, Intel Xeon).", "HSE06 levels in VASP, 4 runs (100 atoms): 153 to 344 s each on 16 vCPUs (AMD EPYC).", "r²SCAN optical spectrum in VASP, 4 runs (100 atoms): 309 to 766 s each on 16 vCPUs (AMD EPYC, Intel Xeon).", "r²SCAN response to a field in VASP (100 atoms): 2,854 s on 16 vCPUs (AMD EPYC).", "r²SCAN+rVV10 force constants in VASP (100 atoms): 809 s on 16 vCPUs (AMD EPYC)."]}